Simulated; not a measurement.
{"formula": "V7Ga3", "space_group": "C2/m", "property": "magnetic moments under pressure", "method": {"name": "r²SCAN, from cells of slightly less and more volume with the shape and atoms relaxed, at 0 K", "program": "dft", "known_error": "In our tests of r²SCAN on three strongly magnetic metals, the net moment's fall with pressure was within 12% of the measured one in two of them, but three times too small in YFe₂, and in 29 crystals whose d ln m/d ln V was 1 or more, another meta-GGA found no magnetic order in half, and typically differed by a factor of two in the rest."}, "notes": ["r²SCAN can give V, Cr or Mn moments that are too large, or that the real metal lacks, and may then make it far too soft. In one test, on ten metals in which a third or more of the atoms were of those elements and had at least 1 μB, three bulk moduli were 24 to 43% below the measured ones, and the rest within 18%.", "The remaining notes are on the crystal's structure and ground state.", "r²SCAN can give a metal moments that are too large, or that the real one lacks, and can choose the wrong order.", "r²SCAN's large moments on V made several metals' volumes over 5% too large in our tests."], "structure": {"cell": {"a": 13.172, "b": 4.225, "c": 5.285, "beta": 107.92}, "sites": [["V", "2a", 0, 0, 0], ["V", "4i", 0.1991, 0, 0.781], ["V", "4i", 0.3978, 0, 0.1086], ["V", "4i", 0.4005, 0, 0.6134], ["Ga", "2c", 0, 0, 0.5], ["Ga", "4i", 0.1999, 0, 0.2686]], "relaxed_in": "r²SCAN", "starting_structure": "a calculated one from the Alexandria database"}, "values": {"log_moment_slope_with_log_volume": 2.16, "hydrostatic_bulk_modulus_GPa": 140}, "ground_state": {"method": "r²SCAN", "program": "dft", "energy_above_hull_meV_per_atom": 21, "magnetic_order": "antiferromagnetic"}, "notes_on_the_results": {"notes": ["With 2% less and more volume (steps of 0.02 in ln V), and the shape and atoms relaxed, in the same magnetic order, the pressure changes by +2.93 and −2.69 GPa, which is a bulk modulus of 140 GPa. Each 1% of volume changes a by 0.29%, b by 0.34% and c by 0.35%, and the angles too.", "The integral of the spin density's size, which is 1.09 μB per atom, changes by −4.44% when squeezed and by +4.18% when stretched, so d ln m/d ln V is 2.16."]}, "run_times": {"this_property": ["r²SCAN relaxation in a fixed cell, 9 runs (20 atoms, 400 k-points, spin-polarised): from 38 s (2 steps) to 4.4 min (4 steps) on 16 vCPUs, summing to 12 min."]}}